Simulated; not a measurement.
{"formula": "NiFeCr4S8", "space_group": "F-43m", "property": "band gap", "method": {"name": "HSE06, without phonons or spin–orbit coupling", "program": "dft", "known_error": "In our tests on 44 magnetic insulators of 3d metals, HSE06 missed the measured gap, mostly an edge of absorption, by 0.7 eV on average, and was usually too wide."}, "notes": ["HSE06 can open a false gap in a magnetic chalcogenide, pnictide or intermetallic compound of V, Cr, Fe, Co or Ni that is really a metal, or make a real gap far too wide: in one of our tests three times the measured one.", "The remaining notes are on the crystal's structure and ground state.", "r²SCAN can give a metal moments that are too large, or that the real one lacks, and can choose the wrong order."], "caution": "The crystal's structure or ground state is in some doubt; see the notes after the results.", "structure": {"cell": {"a": 9.885}, "sites": [["Ni", "4a", 0, 0, 0], ["Fe", "4c", 0.25, 0.25, 0.25], ["Cr", "16e", 0.6267, 0.6267, 0.6267], ["S", "16e", 0.3827, 0.3827, 0.3827], ["S", "16e", 0.8682, 0.8682, 0.8682]], "relaxed_in": "r²SCAN", "starting_structure": "a calculated one from the Materials Project"}, "values": {"band_gap_eV": 0.88, "gap_type": "direct", "valence_top_at": "X", "conduction_bottom_at": "X", "least_direct_gap_eV": 0.88}, "ground_state": {"method": "r²SCAN", "program": "dft", "energy_above_hull_meV_per_atom": 0, "band_gap_eV": 0.0, "magnetic_order": "ferrimagnetic"}, "notes_on_the_results": {"notes": ["Both edges belong to the majority spin.", "The conduction bands are as low at Γ, to within 0.01 eV.", "The structure was relaxed as a metal's, since r²SCAN leaves it no gap.", "The remaining notes are on the crystal's structure and ground state.", "A distortion to a lower symmetry strains the crystal by up to 2.0% and shifts atoms by up to 0.07 Å, which is averaged out in the structure that is given.", "The ground state's bands, in r²SCAN, touch or overlap only slightly, and that functional can close a real gap."]}, "run_times": {"this_property": ["HSE06 single point with band energies, 2 runs (14 atoms, 75 k-points, spin-polarised): 1.7 min (bands at 4 k-points) and 2.0 min (bands at 6 k-points) on 16 vCPUs (AMD EPYC).", "PBEsol+U single point, 6 runs (14 atoms, 16 k-points, spin-polarised): 11 to 58 s each on 4 vCPUs (AMD EPYC), summing to 3.4 min.", "PBEsol+U search for the lowest filling of the orbitals (14 atoms, 16 k-points, spin-polarised, light settings): 1.9 min on 4 vCPUs (AMD EPYC).", "PBEsol+U single point (14 atoms, 16 k-points, spin-polarised): 10 s on 4 vCPUs (AMD EPYC).", "HSE06 single point with band energies (14 atoms, 75 k-points, bands at 6 k-points, spin-polarised): 4.4 min on 16 vCPUs (AMD EPYC).", "Together these used 2.5 vCPU-hours."]}}